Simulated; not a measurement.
{"subject": "A step of wet etching: the B–F bond of [B(OH)F₂–F]⁻, attacked in water by water, helped by HF, with 3 further water molecules", "context": "The molecule can be a dissolved product of etching. The etchant is met in dilute HF. Clusters and etchants are crossed systematically, so this needn't be a workable etch, and one step's rate isn't a film's etch rate.", "cluster_smiles": "O[B-:1](F)(F)[F:2]", "etchant_smiles": "[OH2:3].F", "numbered_atoms": "1 is the centre, 2 leaves it, and 3 or an atom like it attacks. Protons on N, O, S and halogens are free to move, so the names are of the starting forms.", "total_charge": -1, "method": {"search": "A learned potential (OrbMol-v2), with a correction for the solvent that we fitted to DFT, searched at random for the complexes, intermediates and saddles, with protons passing directly or by way of the other molecules. It kept only paths on which the named etchant breaks the named bond, though a water may bind the centre too, and which leave the cluster's other bonds whole. So an attack by another of the molecules, on another bond or on a capping group may be faster. Most of that search ran on a quicker network that we taught to copy the potential, which then refined the lowest. All structures are closed shells, so no path by way of radicals, or of the solid's own electrons and holes, was searched.", "structures_and_vibrations": "B3LYP-D4 in PySCF, in a C-PCM continuum of water with SMD's radii (but at least 2 Å for metals), then converged the lowest candidates, followed each saddle downhill to both its ends by relaxations in short steps, and gave the vibrations, by differences of its forces. Its basis is def2-SVP on H to F, and def2-TZVP on heavier atoms without the main groups' f functions, with diffuse functions on N, chalcogens and halogens. Every structure, vibration and energy here is from DFT or beyond. ", "energies": "Final energies are single points by PySCF, in the def2-TZVPD basis with density fitting, in SMD's continuum of water at 25 °C, with SMD18's radii for Br and I and at least 2 Å for each metal. Elements past Kr have def2's scalar-relativistic core potentials, and there is no other relativity, no spin–orbit coupling and no counterpoise correction. The second continuum is C-PCM, with 1.2 times the van der Waals radii (1.32 Å for H, and at least 2.4 Å for metals) and no surface tensions. The values in a vacuum are on the same structures. There most ions with two or more negative charges don't bind their last electrons, which only the basis holds in. CCSD(T) is a composite estimate of its basis limit in a vacuum, with ωB97M-V's solvation energy added: Hartree–Fock in quadruple zeta, MP2's correlation extrapolated from triple and quadruple zeta (both by PySCF), and Psi4's DLPNO-CCSD(T) less its local MP2 in triple zeta, with its normal cut-offs, but for a tight one on pairs and looser ones on triples. The bases are jun-cc-pV(n+d)Z for H, B to F and Al to Cl, cc-pwCVnZ for the d block, and aug-cc-pwCVnZ less its highest diffuse shell for the heavier p block, with core potentials from Cu on. The d block's outer cores and the heavier p block's d shells are correlated, and other cores are frozen. On 14 small reactions of ours, the local approximation was 0.014 eV (0.6% of their mean size) from canonical CCSD(T) on average, and at most 0.04 eV (3%), and bound every complex a little too weakly.", "charges_and_bond_orders": "Charges, Wiberg's bond orders (both in intrinsic atomic orbitals) and frontier levels are ωB97M-V's in SMD. Atoms are numbered by their lines in that point's own structure, and angles are in degrees.", "free_energies": "A free energy adds to each method's energy the zero-point and thermal terms of a rigid rotor and harmonic oscillator, with Grimme's free-rotor entropy for soft modes, at 1 mol/L. Each state is the lowest arrangement that was found for it, with no symmetry number or entropy of conformers, so values are for one bond. Changes of conformer and of hydrogen bonds, the moves of protons away from an intermediate's centre or within the reactants' and products' complexes, and a metal's uptake of water are all taken to be fast.", "barriers_and_rates": "The barrier is the largest rise in free energy along the path, from the separate reactants, their complex, or any intermediate that is reached before that rise's top. B3LYP-D4, with estimated thermal terms, judges which minima off the path are so reached. But where such a minimum seemed deep enough to raise the barrier, and its way in lay within about 30 kJ/mol of that top, ωB97M-V at 25 °C settles it for all methods. Every method's barrier is along the path that is lowest by ωB97M-V, which needn't be its own lowest. Rates are Eyring's, with no tunnelling or recrossing. The continuum is that of pure water at 25 °C at every temperature, which is a rough stand-in for a hot or concentrated bath, and its own entropy is counted in the energy. Bringing molecules together costs a gas's entropy here, so a barrier from the separate reactants probably grows too fast with temperature, by roughly 15 kJ/mol in 100 K, and these rates give no reliable activation energy."}, "known_errors": "These calculations missed their check against measurements, in every method. On 31 measured rates of molecules in water, ωB97M-V's barriers are 13 kJ/mol (17%) off on average, which is over a hundredfold in rate. It orders 49 of 53 clearly different pairs of molecules' rates rightly, but its differences are about as far off as the measured ones are large. Against 19 etch rates of Si, Ge and their compounds, each taken as one site's barrier, it's 27 kJ/mol (30%) off, and orders only 16 of 21 clear pairs rightly, so it doesn't predict selectivities. Its 22 activation energies are 30 kJ/mol (51%) too low on average. No molecule tested an oxidation, fluoride's attack on Si, or any bond of Si or Ge but Si–O, and nothing tested HfO₂, ZrO₂, a low-k film or any III–V compound but AlN. For four reactions of fluoroborates, ωB97M-V's barriers are 16 kJ/mol (17%) off on average. Water's own path also runs in such a bath, so a barrier above water's doesn't mean that this etchant slows the step. In our own tests, three new searches in place of the one, with an earlier and less thorough way of following them up, moved 102 barriers by 4 kJ/mol (6%) on average, 13 of them by over 10, and by at most 26. Converging and vibrating the structures again in a triple-zeta basis on every atom moved 21 smaller cases' barriers by 1.2 kJ/mol (1.4%) on average, and by at most 4. The forces leave out the grid's response. Adding it, on a finer grid, moved 34 structures' free energies by 0.3 kJ/mol on average (0.4% of a typical barrier), and by at most 3.", "separate_reactants": {"about": "The zero of every level is the cluster alone at 1 mol/L, and the etchant together with its waters at 1 mol/L, each in the continuum.", "cluster": {"centre": "B2", "centre's_charge": 1.08, "centre's_neighbours": [{"atoms": "B2–F5", "group": "F, which leaves", "length_ang": 1.42, "bond_order": 0.69, "charge": -0.54, "hydrogen_bonds_accepted": 0}, {"atoms": "B2–O1", "group": "OH", "length_ang": 1.436, "bond_order": 0.83, "charge": -0.84, "hydrogen_bonds_accepted": 0, "angle_from_the_leaving_atom": 109}, {"atoms": "B2–F3", "group": "F", "length_ang": 1.431, "bond_order": 0.69, "charge": -0.55, "hydrogen_bonds_accepted": 0, "angle_from_the_leaving_atom": 108}, {"atoms": "B2–F4", "group": "F", "length_ang": 1.43, "bond_order": 0.69, "charge": -0.55, "hydrogen_bonds_accepted": 0, "angle_from_the_leaving_atom": 108}], "highest_filled_eV": -10.934, "lowest_empty_eV": 0.802}, "etchant_with_its_waters": {"molecules": "HF + 4 H₂O", "highest_filled_eV": -11.544, "imaginary_modes_counted_as_real_per_cm": ["13i"]}}, "mechanism": "dissociative: the bond breaks before the new group binds", "lowest_path_found": [{"point": "the reactants' complex", "molecules": "BHOF₃⁻ + HF + 4 H₂O", "free_energy_at_25_C_kJ_per_mol": {"ωB97M-V": 20.0, "PBE0-D3(BJ)": 16.9, "r²SCAN-D4": 12.0, "LC-ωPBE-D3(BJ)": 22.9, "CCSD(T)": 23.2, "ωB97M-V in C-PCM": 16.6}, "energy_without_thermal_terms_by_ωB97M-V_kJ_per_mol": -35.0, "centre": "B2", "centre's_charge": 1.08, "centre's_neighbours": [{"atoms": "B2–F5", "group": "F, which leaves", "length_ang": 1.411, "bond_order": 0.71, "charge": -0.53, "hydrogen_bonds_accepted": 0}, {"atoms": "B2–O1", "group": "OH", "length_ang": 1.443, "bond_order": 0.8, "charge": -0.78, "hydrogen_bonds_accepted": 1, "angle_from_the_leaving_atom": 108}, {"atoms": "B2–F3", "group": "F", "length_ang": 1.419, "bond_order": 0.71, "charge": -0.53, "hydrogen_bonds_accepted": 0, "angle_from_the_leaving_atom": 109}, {"atoms": "B2–F4", "group": "F", "length_ang": 1.44, "bond_order": 0.67, "charge": -0.52, "hydrogen_bonds_accepted": 1, "angle_from_the_leaving_atom": 108}]}, {"point": "saddle 1", "what": "Between the two ends of its descents, B2–F5 breaks and H14 moves from F7 to F5.", "unstable_mode_per_cm": "81i", "that_mode_mostly_changes": ["B2–F5"], "free_energy_at_25_C_kJ_per_mol": {"ωB97M-V": 76.1, "PBE0-D3(BJ)": 78.5, "r²SCAN-D4": 66.0, "LC-ωPBE-D3(BJ)": 87.8, "CCSD(T)": 82.6, "ωB97M-V in C-PCM": 76.6}, "energy_without_thermal_terms_by_ωB97M-V_kJ_per_mol": 23.3, "centre": "B2", "centre's_charge": 1.1, "centre's_neighbours": [{"atoms": "B2–F5", "group": "F, which leaves", "length_ang": 2.268, "bond_order": 0.14, "charge": -0.57, "hydrogen_bonds_accepted": 2}, {"atoms": "B2–O1", "group": "OH", "length_ang": 1.338, "bond_order": 1.07, "charge": -0.78, "hydrogen_bonds_accepted": 0, "angle_from_the_leaving_atom": 99}, {"atoms": "B2–F3", "group": "F", "length_ang": 1.35, "bond_order": 0.82, "charge": -0.46, "hydrogen_bonds_accepted": 0, "angle_from_the_leaving_atom": 92}, {"atoms": "B2–F4", "group": "F", "length_ang": 1.351, "bond_order": 0.82, "charge": -0.46, "hydrogen_bonds_accepted": 0, "angle_from_the_leaving_atom": 92}], "other_changing_bonds": [{"atoms": "F5–H14", "length_ang": 1.162, "bond_order": 0.39}, {"atoms": "F7–H14", "length_ang": 1.126, "bond_order": 0.42}]}, {"point": "intermediate 1", "what": "an intermediate with the bond broken and nothing in its place", "molecules": "BHOF₂ + HF₂⁻ + 4 H₂O", "free_energy_at_25_C_kJ_per_mol": {"ωB97M-V": 73.3, "PBE0-D3(BJ)": 74.0, "r²SCAN-D4": 62.7, "LC-ωPBE-D3(BJ)": 83.8, "CCSD(T)": 79.1, "ωB97M-V in C-PCM": 73.5}, "energy_without_thermal_terms_by_ωB97M-V_kJ_per_mol": 24.9, "centre": "B2", "centre's_charge": 1.11, "centre's_neighbours": [{"atoms": "B2–F5", "group": "FH, which leaves", "length_ang": 2.529, "bond_order": 0.09, "charge": -0.57, "hydrogen_bonds_accepted": 1}, {"atoms": "B2–O1", "group": "OH", "length_ang": 1.332, "bond_order": 1.09, "charge": -0.77, "hydrogen_bonds_accepted": 0, "angle_from_the_leaving_atom": 97}, {"atoms": "B2–F3", "group": "F", "length_ang": 1.347, "bond_order": 0.83, "charge": -0.46, "hydrogen_bonds_accepted": 0, "angle_from_the_leaving_atom": 91}, {"atoms": "B2–F4", "group": "F", "length_ang": 1.346, "bond_order": 0.83, "charge": -0.45, "hydrogen_bonds_accepted": 0, "angle_from_the_leaving_atom": 88}], "imaginary_modes_counted_as_real_per_cm": ["13i"]}, {"point": "held point 1", "what": "No lower saddle was found for this part, in which B2–O9 forms. In its place this is the structure relaxed with B2–O9 held apart, from which DFT falls to the bonded side when it's let go.", "force_left_on_that_bond_eV_per_ang": 0.02, "free_energy_at_25_C_kJ_per_mol": {"ωB97M-V": 84.1, "PBE0-D3(BJ)": 81.5, "r²SCAN-D4": 76.3, "LC-ωPBE-D3(BJ)": 91.4, "CCSD(T)": 86.3, "ωB97M-V in C-PCM": 82.5}, "energy_without_thermal_terms_by_ωB97M-V_kJ_per_mol": 33.6, "centre": "B2", "centre's_charge": 1.13, "centre's_neighbours": [{"atoms": "B2–F5", "group": "FH, which leaves", "length_ang": 4.179, "bond_order": 0, "charge": -0.6, "hydrogen_bonds_accepted": 1}, {"atoms": "B2–O1", "group": "OH", "length_ang": 1.332, "bond_order": 1.09, "charge": -0.76, "hydrogen_bonds_accepted": 1, "angle_from_the_leaving_atom": 89}, {"atoms": "B2–F3", "group": "F", "length_ang": 1.342, "bond_order": 0.85, "charge": -0.45, "hydrogen_bonds_accepted": 0, "angle_from_the_leaving_atom": 126}, {"atoms": "B2–F4", "group": "F", "length_ang": 1.343, "bond_order": 0.85, "charge": -0.45, "hydrogen_bonds_accepted": 0, "angle_from_the_leaving_atom": 58}, {"atoms": "B2–O9", "group": "OH₂", "length_ang": 3.099, "bond_order": 0.04, "charge": -0.85, "hydrogen_bonds_accepted": 0, "angle_from_the_leaving_atom": 42}]}, {"point": "the products' complex", "molecules": "BH₂O₂F₂⁻ + 2 HF + 3 H₂O", "free_energy_at_25_C_kJ_per_mol": {"ωB97M-V": 39.0, "PBE0-D3(BJ)": 29.9, "r²SCAN-D4": 24.7, "LC-ωPBE-D3(BJ)": 35.7, "CCSD(T)": 47.0, "ωB97M-V in C-PCM": 32.1}, "energy_without_thermal_terms_by_ωB97M-V_kJ_per_mol": -8.5, "centre": "B2", "centre's_charge": 1.03, "centre's_neighbours": [{"atoms": "B2–F5", "group": "FH, which leaves", "length_ang": 4.665, "bond_order": 0, "charge": -0.62, "hydrogen_bonds_accepted": 1}, {"atoms": "B2–O1", "group": "OH", "length_ang": 1.471, "bond_order": 0.72, "charge": -0.71, "hydrogen_bonds_accepted": 1}, {"atoms": "B2–F3", "group": "F", "length_ang": 1.423, "bond_order": 0.71, "charge": -0.53, "hydrogen_bonds_accepted": 0}, {"atoms": "B2–F4", "group": "F", "length_ang": 1.427, "bond_order": 0.7, "charge": -0.53, "hydrogen_bonds_accepted": 0}, {"atoms": "B2–O9", "group": "OH", "length_ang": 1.45, "bond_order": 0.79, "charge": -0.78, "hydrogen_bonds_accepted": 1}]}], "barrier": {"at_25_C_kJ_per_mol": {"ωB97M-V": 84.1, "PBE0-D3(BJ)": 81.5, "r²SCAN-D4": 76.3, "LC-ωPBE-D3(BJ)": 91.4, "CCSD(T)": 86.3, "ωB97M-V in C-PCM": 82.5}, "range_over_the_methods_kJ_per_mol": 15.1, "that_range_as_percent_of_ωB97M-V's_barrier": 18, "by_ωB97M-V_it_runs": "from the separate reactants to held point 1", "its_parts_by_ωB97M-V_kJ_per_mol": {"energy_in_a_vacuum": -60.8, "the_continuum": 94.3, "zero_point_energy": 3.2, "thermal_enthalpy": 2.3, "minus_T_times_entropy": 45.0}, "the_same_rise_by_the_structures'_B3LYP-D4_kJ_per_mol": 76.2}, "rates": [{"celsius": 25, "barrier_by_ωB97M-V_kJ_per_mol": 84.1, "log10_of_the_rate_per_second_with_1_mol_per_L_of_etchant": {"ωB97M-V": -1.9, "PBE0-D3(BJ)": -1.5, "r²SCAN-D4": -0.6, "LC-ωPBE-D3(BJ)": -3.2, "CCSD(T)": -2.3, "ωB97M-V in C-PCM": -1.7}, "log10_of_the_dilute_rate_constant_from_the_separate_reactants_by_ωB97M-V_L_per_mol_s": -1.9}, {"celsius": 80, "barrier_by_ωB97M-V_kJ_per_mol": 93.3, "log10_of_the_rate_per_second_with_1_mol_per_L_of_etchant": {"ωB97M-V": -0.9, "PBE0-D3(BJ)": -0.6, "r²SCAN-D4": 0.2, "LC-ωPBE-D3(BJ)": -2.0, "CCSD(T)": -1.3, "ωB97M-V in C-PCM": -0.7}}], "another_path": {"mechanism": "direct: no adduct of the new group was found to lie on the path", "points": ["the reactants' complex", {"point": "saddle 2", "what": "Between the two ends of its descents, B2–O10 forms and B2–F5 breaks.", "unstable_mode_per_cm": "57i", "that_mode_mostly_changes": ["B2–F5"], "free_energy_at_25_C_kJ_per_mol": {"ωB97M-V": 90.2, "PBE0-D3(BJ)": 97.6, "r²SCAN-D4": 88.1, "LC-ωPBE-D3(BJ)": 100.2, "CCSD(T)": 90.2, "ωB97M-V in C-PCM": 93.8}, "energy_without_thermal_terms_by_ωB97M-V_kJ_per_mol": 54.6, "centre": "B2", "centre's_charge": 1.11, "centre's_neighbours": [{"atoms": "B2–F5", "group": "F, which leaves", "length_ang": 2.378, "bond_order": 0.12, "charge": -0.59, "hydrogen_bonds_accepted": 4}, {"atoms": "B2–O1", "group": "OH", "length_ang": 1.343, "bond_order": 1.05, "charge": -0.77, "hydrogen_bonds_accepted": 0, "angle_from_the_leaving_atom": 94}, {"atoms": "B2–F3", "group": "F", "length_ang": 1.345, "bond_order": 0.84, "charge": -0.46, "hydrogen_bonds_accepted": 0, "angle_from_the_leaving_atom": 88}, {"atoms": "B2–F4", "group": "F", "length_ang": 1.343, "bond_order": 0.84, "charge": -0.45, "hydrogen_bonds_accepted": 0, "angle_from_the_leaving_atom": 99}]}, "the products' complex"], "barrier_at_25_C_kJ_per_mol": {"ωB97M-V": 90.2, "PBE0-D3(BJ)": 97.6, "r²SCAN-D4": 88.1, "LC-ωPBE-D3(BJ)": 100.2, "CCSD(T)": 90.2, "ωB97M-V in C-PCM": 93.8}}, "net_reaction": {"about": "That bond's reaction with the neutral reagent, between separate molecules in the continuum with no explicit water, each at 1 mol/L but for water, which is pure. Against eight measured equilibria, ωB97M-V's net reactions are 28 kJ/mol (109%) too favourable for the four in which HF replaces a borate's OH, and 6 (47%) off on average for the rest. Against the NBS tables (Wagman et al., J. Phys. Chem. Ref. Data 11, Suppl. 2, 1982), ωB97M-V in SMD hydrates a lone HF 14 kJ/mol (43%) too weakly, and a water 4 kJ/mol (16%) too strongly, which by itself makes the side with HF too high.", "smiles": "O + O[B-](F)(F)F >> F + O[B-](O)(F)F", "free_energy_at_25_C_kJ_per_mol": {"ωB97M-V": 51.0, "PBE0-D3(BJ)": 51.0, "r²SCAN-D4": 53.7, "LC-ωPBE-D3(BJ)": 50.6, "CCSD(T)": 51.4, "ωB97M-V in C-PCM": 53.0}, "energy_without_thermal_terms_by_ωB97M-V_kJ_per_mol": 58.6}, "other_saddles_or_held_points": {"about": "These are the structures' own B3LYP-D4 energies, with no thermal terms, above the reactants' complex. None is on the paths above.", "list": [{"between": ["the reactants' complex", "an intermediate with the bond broken and nothing in its place"], "is_a_saddle": false, "energy_kJ_per_mol": 66.5, "changing_bonds_ang": ["B–F 3.01"]}, {"between": ["the products' complex", "an intermediate with the bond broken and nothing in its place"], "is_a_saddle": false, "energy_kJ_per_mol": 66.5, "changing_bonds_ang": ["B–O 3.10"]}]}, "starts_in_the_search": 9375, "doubts": ["Some of these results are doubtful; see the notes after them."], "series": ["B⁻–F, with OH or F on the centre, in which what changes is the number of F groups on the centre", "[B(OH)F₂–F]⁻ with each etchant"], "structures_ang": {"the separate cluster": ["O -0.280 -0.860 -0.732", "B -0.067 0.294 0.095", "F -0.224 0.002 1.487", "F 1.243 0.845 -0.067", "F -1.015 1.289 -0.262", "H 0.344 -1.569 -0.522"], "the reactants' complex": ["O 1.777 -0.251 -1.419", "B 0.792 -0.668 -2.387", "F 1.384 -1.266 -3.530", "F -0.118 -1.637 -1.836", "F 0.047 0.463 -2.782", "O -1.522 1.868 0.091", "F 1.317 0.521 2.548", "O -0.605 -1.378 2.536", "O -1.900 -0.815 0.160", "O 1.116 1.550 0.431", "H 2.294 -0.992 -1.071", "H -1.752 2.196 -0.792", "H -1.744 0.898 0.076", "H 1.229 0.998 1.574", "H -1.183 -1.229 3.300", "H 0.096 -0.689 2.609", "H -1.295 -1.136 -0.536", "H -1.452 -1.044 1.011", "H 1.371 0.877 -0.264", "H 0.146 1.734 0.279"], "saddle 1": ["O -0.089 -1.628 1.223", "B -0.265 -0.671 2.141", "F 0.446 -0.712 3.288", "F -1.325 0.166 2.144", "F 1.076 0.928 1.254", "O -1.286 -1.268 -1.097", "F 0.084 2.068 -0.463", "O 2.765 -0.646 -0.171", "O 0.925 0.020 -2.201", "O -2.479 1.243 -0.829", "H -0.605 -1.509 0.367", "H -1.846 -0.465 -0.983", "H -0.502 -0.920 -1.587", "H 0.565 1.519 0.395", "H 2.200 -0.114 0.434", "H 2.633 -1.562 0.117", "H 0.638 0.849 -1.768", "H 1.637 -0.305 -1.605", "H -1.591 1.627 -0.650", "H -2.981 1.384 -0.012"], "intermediate 1": ["O -0.186 -1.634 1.212", "B -0.185 -0.727 2.187", "F 0.644 -0.869 3.239", "F -1.083 0.271 2.288", "F 1.404 0.903 1.085", "O -1.539 -1.084 -0.957", "F 0.280 2.056 -0.545", "O 2.614 -0.997 -0.449", "O 0.681 -0.063 -2.287", "O -2.357 1.541 -0.533", "H -0.766 -1.428 0.409", "H -0.776 -0.831 -1.532", "H -1.975 -0.217 -0.780", "H 0.855 1.476 0.309", "H 2.231 -0.352 0.187", "H 2.327 -1.861 -0.116", "H 0.536 0.785 -1.816", "H 1.403 -0.483 -1.767", "H -1.408 1.809 -0.491", "H -2.701 1.705 0.358"], "held point 1": ["O -0.819 1.602 -1.082", "B 0.001 1.458 -2.122", "F -0.493 1.217 -3.346", "F 1.336 1.582 -2.041", "F 2.325 -1.188 0.129", "O -1.993 -1.002 -0.457", "F 1.258 -0.268 1.965", "O -1.167 -1.349 2.162", "O 0.395 -1.603 -1.836", "O 0.254 2.044 1.237", "H -0.371 1.791 -0.190", "H 1.851 -0.772 0.967", "H -1.819 -0.057 -0.621", "H -0.244 -0.992 2.137", "H -1.069 -2.284 2.393", "H -1.735 -1.140 0.487", "H -0.450 -1.467 -1.353", "H 1.087 -1.460 -1.161", "H 0.676 1.197 1.540", "H 0.975 2.690 1.191"], "the products' complex": ["O -1.217 1.060 0.422", "B -1.164 1.519 -0.974", "F -2.462 1.346 -1.530", "F -0.860 2.914 -0.994", "F 2.751 -0.357 0.734", "O 1.036 1.392 1.813", "F -2.160 -1.027 0.933", "O 1.325 -1.249 -0.911", "O -0.167 0.766 -1.712", "O -0.420 -2.907 0.251", "H -0.362 1.188 0.923", "H -1.704 -0.030 0.676", "H 1.727 0.791 1.443", "H 0.747 -0.494 -1.232", "H -1.098 -2.254 0.557", "H 1.388 2.287 1.695", "H -0.087 1.052 -2.633", "H 0.703 -1.903 -0.480", "H -0.061 -3.301 1.061", "H 2.084 -0.792 -0.043"], "saddle 2": ["O -0.520 2.624 -0.248", "B -0.839 1.552 -0.991", "F -0.171 1.194 -2.102", "F -2.012 0.930 -0.785", "F 0.566 0.079 0.237", "O -0.901 -2.127 -0.209", "F 0.229 0.341 2.568", "O 2.187 2.340 -0.137", "O 2.561 -1.283 -1.006", "O -3.268 -1.828 1.190", "H 0.446 2.832 -0.282", "H -0.347 -1.328 -0.049", "H -0.376 -2.867 0.133", "H 0.374 0.229 1.583", "H 1.865 1.442 0.082", "H 2.621 2.655 0.670", "H 1.835 -0.803 -0.550", "H 2.150 -2.103 -1.317", "H -3.970 -1.935 0.531", "H -2.430 -1.946 0.681"]}, "notes_on_the_results": {"doubts": ["The highest point of the climb is held point 1, and no saddle, so the barrier is only a rough one."]}, "run_times": ["search by a learned potential (OrbMol-v2) plus a model of solvation, 2 runs (14 to 20 atoms): 386 to 1,107 s each on 16 vCPUs (AMD EPYC).", "convergence of saddles, with the descents to their ends, by B3LYP-D4 in C-PCM water, in PySCF, 5 runs (20 atoms): 272 to 605 s each on 8 vCPUs (AMD EPYC, Intel Xeon).", "relaxation of the lowest candidates by B3LYP-D4 in C-PCM water, in PySCF, 3 runs (20 atoms): 187 to 451 s each on 8 vCPUs (AMD EPYC, Intel Xeon).", "vibrations by B3LYP-D4 in C-PCM water, in PySCF, 6 runs (20 atoms): 249 to 567 s each on 16 vCPUs (AMD EPYC, Intel Xeon).", "def2-TZVPD single points in PySCF, in four functionals in SMD water, and in ωB97M-V also in C-PCM and a vacuum, 13 runs (2 to 20 atoms): 11 to 565 s each on 4 vCPUs (AMD EPYC, Intel Xeon).", "search by a learned potential (OrbMol-v2) plus a model of solvation, 4 runs (2 to 7 atoms): 10 to 44 s each on 4 vCPUs (AMD EPYC).", "relaxation of the lowest candidates by B3LYP-D4 in C-PCM water, in PySCF, 5 runs (2 to 14 atoms): 12 to 144 s each on 4 vCPUs (AMD EPYC).", "vibrations by B3LYP-D4 in C-PCM water, in PySCF, 5 runs (2 to 14 atoms): 7 to 233 s each on 4 vCPUs (AMD EPYC)."]}